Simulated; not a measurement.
{"formula": "YMgScSe4", "space_group": "Imma", "property": "surface energy and band edges", "of": {"face": "(0 1 1)", "termination": "half a plane of Y, with Mg at 0.81 Å beneath it as cut"}, "method": {"name": "r²SCAN+rVV10 on a slab, with HSE06 for the band edges that are marked so", "program": "dft", "known_error": "In our tests on ten faces, ionisation energies were on average 0.4 eV off in HSE06 and 0.8 in r²SCAN, and up to 1.1 and 1.7 too low (MgO), and seven faces' affinities 0.3 and 0.4 eV off on average, and up to 0.9 and 1.2; the surface energy is untested."}, "notes": ["The band edges are the crystal's own, and leave out the face's states in the gap.", "The cut leaves half of one plane on each side, and a face that ends in a whole plane can have very different values.", "The cut breaks 5.4 Y–Se (2.82 to 2.84 Å) and 3.6 Mg–Se (2.59 Å) bonds per nm², for the two new faces together.", "The slab is bare and stoichiometric. A learned potential (PET-OMat) chose its cut and starting positions, from which r²SCAN+rVV10 relaxed it, with its middle held. A reconstruction may have been missed.", "The remaining notes are on the crystal's structure and ground state.", "The gap in r²SCAN+rVV10 is typically 20 to 30% too narrow, by our tests."], "caution": "Some of these results are doubtful; see the notes after them.", "values": {"surface_energy_J_per_m2": 0.83, "ionisation_energy_eV": 5.12, "electron_affinity_eV": 3.53, "ionisation_energy_hse06_eV": 5.37, "electron_affinity_hse06_eV": 3.31, "gap_at_face_eV": 1.19, "filled_surface_states_above_valence_top_eV": 0.4, "tensile_surface_stress_averaged_over_directions_N_per_m": 0.4, "outer_atoms_move_out_from_slab_middle_A": {"Y": -0.38}}, "structure": {"cell": {"a": 7.972, "b": 8.092, "c": 11.37}, "sites": [["Y", "4a", 0, 0, 0], ["Mg", "4e", 0, 0.25, 0.6267], ["Sc", "4c", 0.25, 0.25, 0.25], ["Se", "8h", 0, 0.0191, 0.2497], ["Se", "8i", 0.2468, 0.25, 0.0117]], "relaxed_in": "r²SCAN+rVV10", "starting_structure": "a calculated one from the Alexandria database", "slab": {"atoms": 84, "thickness_A": 19.8, "surface_cell": {"a": 8.04, "b": 13.84, "gamma": 89.5}}}, "ground_state": {"method": "r²SCAN+rVV10", "program": "dft", "energy_above_hull_meV_per_atom": 13, "magnetic_order": "none"}, "notes_on_the_results": {"notes": ["Relaxing moves Mg atoms by up to 1.8 Å, so the values are of a face that has rearranged, and may no longer end as it was cut.", "The surface stress isn't converged with thickness: a thinner slab gives 0.6 N/m."]}, "run_times": {"this_property": ["The learned potential PET-OMat, first guess at the structure, which DFT may not use (14 atoms): 8 s on 4 vCPUs (AMD EPYC).", "The learned potential PET-OMat, screening and relaxations of candidate slabs, 3 runs (at most 128 atoms): from 53 s (1 face) to 7.1 min (12 faces) on 16 vCPUs (AMD EPYC), summing to 9.0 min.", "r²SCAN+rVV10 single point, 18 runs: from 10 s (28 atoms, 30 k-points) to 5.4 min (84 atoms, 28 k-points, cell with vacuum) on 16 vCPUs (AMD EPYC), summing to 22 min.", "r²SCAN+rVV10 relaxation in a fixed cell, 6 runs (cell with vacuum): from 40 s (56 atoms, 2 k-points, 5 steps) to 2.3 min (84 atoms, 4 k-points, 7 steps) on 16 vCPUs (AMD EPYC), summing to 7.7 min.", "r²SCAN+rVV10 single point with band energies, 3 runs (84 atoms, 6 k-points, bands at 17 k-points, cell with vacuum): 2.0 to 4.2 min each on 16 vCPUs (AMD EPYC), summing to 9.8 min.", "r²SCAN+rVV10 single point with band energies (14 atoms, 3×3×3 k-mesh, bands at 1 k-point): 10 s on 4 vCPUs (AMD EPYC).", "HSE06 single point, 4 runs: from 18 s (14 atoms, 3×3×3 k-mesh) to 1.8 min (56 atoms, 2 k-points, cell with vacuum) on 16 vCPUs (AMD EPYC), summing to 5.1 min.", "Together these used 14 vCPU-hours.", "These runs were for 3 cuts of its faces together."]}}